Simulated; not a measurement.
{"material": "amorphous Hf₅₅La₃₆Si₉ oxide", "family": "amorphous high-κ oxides", "design": {"base": "Hf", "second": "Si", "second_percent": 9, "third": "La", "third_percent": 36, "fourth": null, "fourth_percent": 0, "nitrogen": 0}, "nominal_atomic_percent": {"Hf": 19.5, "La": 12.77, "O": 64.54, "Si": 3.19}, "method": "One cell of this glass, which learned potentials quenched from the melt and DFT then relaxed. One cell's values scatter about the glass's. Springs kept the hot anions from pairing. So fast a quench leaves more disorder than a real glass has, and the composition may really crystallise or unmix. VASP then calculated the cells in r²SCAN+rVV10 at one k-point, without spin. A cell counts as relaxed if no force is over 0.15 eV/Å. A learned potential proposes how the ions follow a strain or a field, and directions in which it slides are pinned. That can leave one cell's modulus a fifth too high. The moduli are Voigt's averages, an upper bound. Neighbours are counted within 1.32 times the cation's usual distance to its three nearest anions, and their means are over the cations. The mean bond length averages each kind of bond's median. The formation energy is from the elements' crystals and molecules, whose runs had their own cutoff and k-meshes, with no correction. The electrons' responses are plain r²SCAN's. The spectrum is of independent electrons on a finer mesh, with the empty bands raised by HSE06's shift. Tauc's line is fitted where α is 30,000 to 200,000 per cm, and no gap is given where it ends well below the cells' lowest transitions. The index is at 633 nm, from ε∞ in a finite field, with that spectrum's dispersion.", "check_against_measurements": {"summary": "Against measurements on dense films and bulk glasses of oxides and oxynitrides, this method's mean error, and its root-mean-square error in a change, were: density 1% low and 5% (45 cases); Young's modulus 18% low and 21% (29 cases); index 1% high and 3% (34 cases); dielectric constant κ 3% low and 37% (76 cases); Tauc gap 13% low and 23% (31 cases, and 1 with no value). Over amorphous materials of all sorts, they were 1% high and 2% for 50 bond lengths, and 1% high and 13% for 53 coordination numbers. No formation energy or thermal conductivity was compared.", "properties": {"density": {"bar": "met", "least_change_taken_as_resolved": "12%"}, "Young's modulus": {"bar": "missed, with an error in a change of 21% (23% among films), against a bar of 11% and 64% for predicting no change", "least_change_taken_as_resolved": "26%"}, "refractive index": {"bar": "missed, with an error in a change of 4.1% among films, against a bar of 3.5% and 19% for predicting no change", "least_change_taken_as_resolved": "7%"}, "dielectric constant κ": {"bar": "missed, with an error in a change of 37% (45% among films), against a bar of 15% and 90% for predicting no change", "least_change_taken_as_resolved": "57%"}, "Tauc gap": {"bar": "missed, with an error in a change of 23%, against a bar of 9% and 39% for predicting no change", "least_change_taken_as_resolved": "26%"}, "mean bond length": {"bar": "missed, with an error in a change of 2.7% among films, against a bar of 2% and 22% for predicting no change", "least_change_taken_as_resolved": "4%"}, "mean coordination number": {"bar": "missed, with an error in a change of 13% (15% among films), against a bar of 10% and 69% for predicting no change", "least_change_taken_as_resolved": "17%"}}}, "known_limit": "In the comparison with measurements, five of nine films with much La or Zr had a calculated κ of 1.6 to 1.8 times the measured one, though two of LaLuO₃ had a third too little. So a rise in κ that comes from adding either may not be real.", "atoms_in_the_cell": {"Hf": 19, "La": 12, "O": 62, "Si": 3}, "density_g_per_cm3": 7.742, "youngs_modulus_gpa": 104.202, "mean_coordination": 6.5, "mean_bond_length_angstrom": 2.241, "formation_energy_ev_per_atom": -3.731, "static_dielectric_constant": 21.939, "refractive_index": 2.032, "tauc_gap_ev": 5.67, "bulk_modulus_gpa": 110.876, "shear_modulus_gpa": 38.784, "electronic_dielectric_constant": 4.019, "hse06_gap_between_levels_at_gamma_ev": 5.448, "failures": [], "structure_from_the_learned_potential": {"cubic_cell_side_angstrom": 10.968, "positions_angstrom": {"Hf": [[7.07, 9.454, 5.368], [8.608, 10.792, 7.846], [1.569, 8.737, 2.662], [2.725, 7.244, 0.049], [1.412, 6.361, 8.122], [6.979, 5.007, 6.111], [8.028, 8.573, 10.827], [0.06, 9.232, 10.023], [2.99, 10.892, 0.027], [10.393, 3.702, 7.85], [6.853, 0.694, 0.15], [3.249, 4.368, 6.485], [4.2, 7.574, 6.032], [5.414, 5.975, 8.782], [7.453, 3.295, 8.776], [6.841, 3.265, 2.829], [10.414, 1.827, 10.336], [6.445, 5.752, 0.707], [9.046, 6.838, 7.587]], "La": [[5.188, 9.64, 8.849], [5.133, 9.3, 2.322], [10.069, 5.426, 0.142], [3.176, 1.913, 2.906], [10.593, 9.092, 5.418], [0.421, 5.406, 4.828], [4.173, 5.457, 3.21], [2.994, 3.811, 10.453], [8.114, 6.742, 3.325], [9.177, 10.917, 2.527], [1.777, 0.85, 7.677], [5.357, 1.433, 5.87]], "O": [[0.495, 7.477, 3.839], [10.914, 7.163, 6.773], [5.076, 10.776, 0.216], [4.402, 5.897, 10.691], [10.529, 10.359, 8.344], [2.448, 6.634, 6.262], [4.845, 5.585, 5.796], [6.93, 6.606, 7.469], [9.088, 1.769, 8.373], [10.876, 4.911, 2.459], [5.834, 4.145, 7.703], [7.256, 9.803, 1.319], [3.344, 0.551, 4.775], [1.056, 8.298, 0.752], [4.179, 9.687, 6.437], [5.136, 2.844, 4.035], [5.343, 4.274, 1.659], [6.107, 10.685, 4.201], [6.882, 4.864, 9.903], [1.607, 10.104, 6.076], [3.144, 8.768, 4.331], [9.725, 9.495, 0.538], [6.395, 7.495, 10.112], [0.901, 0.169, 10.497], [9.437, 7.912, 9.405], [1.561, 5.68, 10.29], [7.895, 4.579, 1.661], [7.455, 2.773, 6.182], [0.24, 10.104, 3.282], [8.613, 8.868, 6.861], [2.899, 10.316, 2.023], [1.525, 8.065, 9.156], [2.415, 4.18, 1.813], [8.525, 9.048, 4.039], [3.655, 8.888, 10.594], [7.577, 10.228, 9.551], [6.392, 1.848, 9.556], [5.96, 7.03, 2.225], [8.548, 4.651, 7.541], [6.676, 10.683, 7.021], [9.339, 3.596, 9.857], [6.563, 1.584, 1.847], [3.421, 2.46, 6.916], [1.155, 4.476, 7.009], [8.926, 1.141, 0.445], [0.366, 3.175, 0.561], [10.509, 5.62, 8.671], [3.388, 0.162, 8.985], [2.552, 4.389, 4.599], [8.471, 2.246, 3.831], [0.903, 2.401, 3.043], [5.937, 7.907, 4.927], [3.367, 5.225, 8.369], [8.729, 6.191, 5.538], [4.487, 7.602, 7.976], [10.102, 3.01, 5.919], [0.758, 2.562, 8.884], [9.003, 0.531, 5.804], [6.833, 4.942, 4.122], [3.1, 7.315, 2.038], [8.363, 6.896, 0.915], [3.169, 1.809, 0.564]], "Si": [[0.863, 3.657, 2.07], [8.805, 2.135, 5.42], [3.032, 10.063, 5.33]]}}, "structure_relaxed_by_dft": {"cubic_cell_side_angstrom": 10.958, "positions_angstrom": {"Hf": [[7.063, 9.418, 5.375], [8.594, 10.796, 7.837], [1.553, 8.729, 2.658], [2.727, 7.223, 0.058], [1.411, 6.352, 8.118], [6.976, 5.006, 6.098], [8.023, 8.571, 10.808], [0.06, 9.21, 10.009], [2.979, 10.875, 0.046], [10.387, 3.69, 7.843], [6.847, 0.689, 0.145], [3.248, 4.36, 6.478], [4.183, 7.563, 6.018], [5.406, 5.968, 8.767], [7.452, 3.292, 8.761], [6.841, 3.268, 2.815], [10.414, 1.815, 10.337], [6.439, 5.756, 0.693], [9.038, 6.826, 7.577]], "La": [[5.17, 9.626, 8.855], [5.124, 9.292, 2.333], [10.031, 5.41, 0.128], [3.155, 1.94, 2.922], [10.58, 9.097, 5.422], [0.423, 5.408, 4.836], [4.19, 5.447, 3.205], [2.961, 3.787, 10.435], [8.131, 6.725, 3.307], [9.126, 10.914, 2.546], [1.787, 0.857, 7.681], [5.362, 1.416, 5.856]], "O": [[0.481, 7.484, 3.855], [10.908, 7.149, 6.764], [5.063, 10.777, 0.228], [4.4, 5.892, 10.682], [10.508, 10.349, 8.333], [2.446, 6.602, 6.26], [4.841, 5.583, 5.796], [6.931, 6.602, 7.459], [9.093, 1.777, 8.344], [10.851, 4.946, 2.451], [5.839, 4.144, 7.691], [7.246, 9.795, 1.308], [3.357, 0.546, 4.759], [1.045, 8.282, 0.749], [4.177, 9.682, 6.448], [5.131, 2.852, 4.024], [5.352, 4.264, 1.645], [6.117, 10.663, 4.197], [6.891, 4.864, 9.886], [1.603, 10.111, 6.077], [3.129, 8.753, 4.341], [9.717, 9.493, 0.527], [6.387, 7.493, 10.094], [0.905, 0.164, 10.474], [9.437, 7.888, 9.4], [1.547, 5.674, 10.271], [7.899, 4.581, 1.652], [7.452, 2.77, 6.162], [0.219, 10.1, 3.271], [8.6, 8.86, 6.861], [2.884, 10.303, 2.04], [1.547, 8.058, 9.149], [2.406, 4.201, 1.8], [8.508, 9.023, 4.029], [3.656, 8.877, 10.616], [7.561, 10.217, 9.535], [6.392, 1.841, 9.536], [5.949, 7.026, 2.211], [8.542, 4.64, 7.529], [6.669, 10.672, 7.012], [9.335, 3.576, 9.839], [6.581, 1.578, 1.847], [3.425, 2.448, 6.906], [1.17, 4.46, 7.014], [8.917, 1.127, 0.434], [0.353, 3.166, 0.577], [10.491, 5.612, 8.657], [3.386, 0.173, 8.999], [2.558, 4.397, 4.59], [8.474, 2.244, 3.812], [0.891, 2.451, 3.085], [5.919, 7.885, 4.908], [3.373, 5.22, 8.36], [8.727, 6.179, 5.532], [4.493, 7.591, 7.956], [10.1, 3.006, 5.913], [0.777, 2.571, 8.897], [8.995, 0.526, 5.792], [6.823, 4.939, 4.105], [3.086, 7.306, 2.053], [8.355, 6.893, 0.91], [3.161, 1.806, 0.575]], "Si": [[0.85, 3.683, 2.074], [8.807, 2.133, 5.405], [3.033, 10.056, 5.334]]}}, "run_times": ["melt and quench on the learned potential PET-MAD-S 1.6 (with VASP's single points, to correct its pressure), 6 runs (96 to 104 atoms): 3,514 to 8,204 s each on 4 vCPUs (AMD EPYC, Intel Xeon).", "r²SCAN+rVV10 relaxation in VASP, 6 runs (96 to 104 atoms): 455 to 2,684 s each on 16 vCPUs (AMD EPYC).", "r²SCAN response to a field in VASP, 4 runs (96 to 104 atoms): 1,326 to 2,644 s each on 16 vCPUs (AMD EPYC, Intel Xeon).", "r²SCAN+rVV10 force constants in VASP, 4 runs (96 to 104 atoms): 933 to 1,896 s each on 16 vCPUs (AMD EPYC, Intel Xeon).", "r²SCAN+rVV10 elastic constants in VASP, 6 runs (96 to 104 atoms): 1,848 to 3,546 s each on 16 vCPUs (AMD EPYC, Intel Xeon).", "HSE06 levels in VASP, 4 runs (96 to 104 atoms): 407 to 767 s each on 16 vCPUs (AMD EPYC).", "r²SCAN optical spectrum in VASP, 4 runs (96 to 104 atoms): 986 to 3,045 s each on 16 vCPUs (AMD EPYC)."]}